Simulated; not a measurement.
{"formula": "Rb3Li2VF8", "space_group": "P-3m1", "property": "magnetic ground state among collinear orders", "method": {"name": "r²SCAN+U (U = 1 eV on V)", "program": "dft", "known_error": "On oxides and halides with a U in our tests, it told rightly whether a magnet has a net moment or is an antiferromagnet in 158 of 184, missed measured ordered moments by 0.3 μB on average, and gave an order to 10 of 11 that really have none. Its competing phases and elements may have used any of our builds. Put on one zero, their energies agreed within 0.13 meV per atom in nine of ten, but about one magnetic run in fifty ended in another state."}, "notes": ["The moments are spins alone, and a site's is that within a sphere whose radius is about 0.4 of its atom's shortest bond.", "In our tests on five chlorides and bromides, the gap in r²SCAN with a U was up to 1.5 eV too narrow. We have tested no fluoride, whose gap may be several eV too narrow."], "caution": "Some of these results are doubtful; see the notes after them.", "values": {"magnetic_order": "ferromagnetic", "kind_of_order_is_decided_in_this_method": false, "net_moment_μB_per_formula_unit": 2.0, "magnetisation_T": 0.11, "site_moments_μB": {"V": 1.54}, "list_of_orders": [{"order": "spins opposed in 2/3 of the V–V pairs at 5.73 Å and none at 7.77 Å", "energy_meV_per_magnetic_atom": -0.1}, {"order": "spins opposed in 2/3 of the V–V pairs at 5.73 Å and all at 7.77 Å", "energy_meV_per_magnetic_atom": 0.0}, {"order": "spins opposed in none of the V–V pairs at 5.73 Å and all at 7.77 Å", "energy_meV_per_magnetic_atom": 0.0}, {"order": "parallel spins", "energy_meV_per_magnetic_atom": 0}]}, "structure": {"cell": {"a": 5.725, "c": 7.765}, "sites": [["Rb", "1a", 0, 0, 0], ["Rb", "2d", "1/3", "2/3", 0.2991], ["Li", "2d", "1/3", "2/3", 0.7441], ["V", "1b", 0, 0, 0.5], ["F", "2d", "1/3", "2/3", 0.9657], ["F", "6i", 0.1596, 0.8404, 0.6455]], "relaxed_in": "r²SCAN+U (U = 1 eV on V)", "starting_structure": "a calculated one from the Alexandria database"}, "ground_state": {"method": "r²SCAN+U", "program": "dft", "energy_above_hull_meV_per_atom": 53}, "notes_on_the_results": {"notes": ["By their coarse meshes of k-points, the list's energies can be several meV off.", "The lowest orders that were compared lie within 1 meV per magnetic atom of each other, so in this method the crystal would order only below about 10 K, if at all, unless other pairs of spins couple more strongly.", "The magnetic order is undecided, since the lowest states are too close to rank with confidence. One of them has opposed spins and no net moment, and the values are for another.", "This is the lowest state found from five collinear starts. The list's distances and energies, per V, are from rougher runs with fewer k-points, on the structure relaxed from parallel spins. With the full k-points, and relaxed only where that promised a gain, the best other state lies within 0.1 meV per V of it. The gap depends on the order: in r²SCAN+U and on the same k-points, another state, with opposed spins and no net moment, has a gap that is 0.06 eV wider. The list leaves out the state without moments, which lies at +2223.", "The electrons with a U may settle in several states, and this is the lowest that a search found in this cell."]}}